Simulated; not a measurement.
{"formula": "Y3CuAu3", "space_group": "Imm2", "property": "electric field gradients and quadrupole couplings", "method": {"name": "r²SCAN", "program": "dft", "known_error": "These runs use's own PAW data, which differ from the ground state's."}, "notes": ["The gradients are for atoms at rest. Vzz is the tensor's principal value of largest size. A coupling is the size of eQVzz/h, for the isotope's tabulated quadrupole moment Q (Stone, IAEA, INDC(NDS)-0833, 2021). A site's number counts its element's sites in the structure's order.", "Spin–orbit coupling is left out, which can move the gradients at and beside Au. In our tests it moved some heavy elements' by next to nothing, and Bi's in Bi₂Se₃ by over half."], "caution": "Some of these results are doubtful; see the notes after them.", "values": {"sites": {"Y1": {"Vzz_1e21_V_per_m2": 1.44, "asymmetry": 0.56}, "Y2": {"Vzz_1e21_V_per_m2": -1.58, "asymmetry": 0.45}, "Y3": {"Vzz_1e21_V_per_m2": -2.51, "asymmetry": 0.54}, "Cu": {"Vzz_1e21_V_per_m2": 7.43, "asymmetry": 0.1, "isotope": "63Cu", "quadrupole_coupling_size_MHz": 39.5, "highest_NQR_line_MHz": 19.8}, "Au1": {"Vzz_1e21_V_per_m2": 33.1, "asymmetry": 0.15, "Vzz_axis": "along a", "isotope": "197Au", "quadrupole_coupling_size_MHz": 437, "highest_NQR_line_MHz": 219}, "Au2": {"Vzz_1e21_V_per_m2": 31.1, "asymmetry": 0.26, "Vzz_axis": "along a", "isotope": "197Au", "quadrupole_coupling_size_MHz": 411, "highest_NQR_line_MHz": 208}, "Au3": {"Vzz_1e21_V_per_m2": 28.5, "asymmetry": 0.29, "Vzz_axis": "along a", "isotope": "197Au", "quadrupole_coupling_size_MHz": 377, "highest_NQR_line_MHz": 191}}}, "structure": {"cell": {"a": 3.738, "b": 4.457, "c": 18.853}, "sites": [["Y", "2a", 0, 0, 0], ["Y", "2a", 0, 0, 0.3696], ["Y", "2b", 0, 0.5, 0.1817], ["Cu", "2b", 0, 0.5, 0.614], ["Au", "2a", 0, 0, 0.5389], ["Au", "2a", 0, 0, 0.8388], ["Au", "2b", 0, 0.5, 0.745]], "relaxed_in": "r²SCAN", "starting_structure": "a calculated one from the Alexandria database"}, "ground_state": {"method": "r²SCAN", "program": "dft", "energy_above_hull_meV_per_atom": 58, "magnetic_order": "none"}, "notes_on_the_results": {"notes": ["By Löwdin's projections in the DFT code, Au1's d orbitals hold 9.59 electrons, and dxy + dx²−y² − (dxz + dyz)/2 − dz² is −0.03, with z along the axis of Vzz; Au2's d orbitals hold 9.59 electrons, and dxy + dx²−y² − (dxz + dyz)/2 − dz² is −0.03, with z along the axis of Vzz; Au3's d orbitals hold 9.63 electrons, and dxy + dx²−y² − (dxz + dyz)/2 − dz² is −0.01, with z along the axis of Vzz. These counts move charge from anions to cations, so they compare only between sites with like neighbours, and to about 0.03 electron. A positive imbalance makes Vzz more positive, but uneven p orbitals, which aren't counted, often outweigh it.", "The gradient at Au1, Au2 and Au3 is less sure than the known error says. Those of linear gold(I) were 11 to 38% too small, and those of square-planar gold(III) up to 1.9 mm/s off, most of all where the measured one is near zero.", "At Y1, Y2, Y3 and Cu, a coarser mesh of k-points may change the gradient by up to a quarter, or by 0.04 × 10²¹ V/m² where it is small."]}, "run_times": {"this_property": ["r²SCAN single point with electric field gradients (7 atoms, 3,125 k-points): 5.9 min on 4 vCPUs (Intel Xeon).", "r²SCAN single point with electric field gradients on a coarser k-mesh as a check (7 atoms, 1,296 k-points): 84 s on 4 vCPUs (Intel Xeon).", "r²SCAN single point (7 atoms, 560 k-points): 46 s on 4 vCPUs (Intel Xeon).", "Together these used 32 vCPU-minutes."]}}